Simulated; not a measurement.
{"formula": "Sr2Pt7O18", "space_group": "P-1", "property": "relaxed structure and formation energy", "method": {"name": "r²SCAN", "program": "our DFT code", "known_error": "On oxides and halides in our tests, it missed measured formation enthalpies by 0.07 eV per atom and volumes by 1% on average. Its competing phases and elements may have used any of our builds. Put on one zero, their energies agreed within 0.13 meV per atom in nine of ten, but about one magnetic run in fifty ended in another state."}, "notes": ["A learned potential took the relaxation's first steps, and DFT finished it. No distortion of lower symmetry was looked for, except any that an order of spins or orbitals brings, so the crystal may be unstable against one.", "The values with spin–orbit coupling rest on a further run, with no atom moved and the spins started along c. All the others leave it out. In our tests on six compounds, our DFT code and VASP differed by 0.01 eV per atom on average in the coupling's effect on the formation energy.", "The hull is built from a list of measured and predicted phases of these elements, in the same method. Most of those were relaxed by a learned potential and then loosely by DFT, which in a few left the potential's cell as it was.", "In our tests the cohesive energies of 22 transition metals missed by 0.4 eV per atom on average, and a compound carries its elements' errors in proportion.", "A label such as Pt1 counts that element's sites, in the structure's order.", "The formation energy is relative to fcc Sr (ferromagnetic in r²SCAN, unlike the real metal; the moments lower that metal by about 8 meV per Sr atom), fcc Pt and O₂ molecules.", "Our list of phases has no other structure of this formula, so none was compared.", "Without a U, r²SCAN can turn an insulating oxide or halide with moments into a metal.", "r²SCAN can give a metal moments that are too large, or that the real one lacks, and can choose the wrong order."], "caution": "Some of these results are doubtful; see the notes after them.", "values": {"formation_energy_eV_per_atom": -1.017, "energy_above_hull_meV_per_atom": 0, "cohesive_energy_eV_per_atom": 4.52, "band_gap_eV": 0.0, "states_at_fermi_level_per_eV_per_atom": 0.18, "unenhanced_sommerfeld_coefficient_mJ_per_K2_per_mol_of_atoms": 0.41, "density_g_per_cm3": 9.6, "volume_Å3_per_atom": 11.72, "magnetic_order": "ferromagnetic", "kind_of_order_is_decided_in_this_method": false, "net_moment_μB_per_formula_unit": 4.0, "formation_energy_with_spin_orbit_eV_per_atom": -1.041, "band_gap_with_spin_orbit_eV": 0.0, "states_at_fermi_level_with_spin_orbit_per_eV_per_atom": 0.26, "dimensions_of_bonding": 3, "is_polar": false, "nearest_neighbours_Å": {"Pt–O": 1.94, "Sr–O": 2.63}, "neighbours": {"Sr": "12 O at 2.63 to 3.02 Å [SrO₁₂ anticuboctahedron]", "Pt1, Pt2, Pt3 and Pt4": "6 O at 1.94 to 2.05 Å [PtO₆ octahedron, angles 79 to 102°]", "O1, O2 and O5": "2 Pt at 1.95 to 2.00 Å (102 to 125° apart) and 2 Sr at 2.65 to 2.88 Å", "O3": "3 Pt (1 at 2.00, 1 at 2.01 and 1 at 2.05 Å)", "O4 and O9": "2 Pt at 1.94 to 1.95 Å (124 to 125° apart) and 1 Sr at 2.76 to 2.97 Å", "O6 and O7": "3 Pt at 2.02 to 2.05 Å and 1 Sr at 2.78 to 3.02 Å", "O8": "2 Pt at 1.98 and 2.00 Å (98° apart) and 2 Sr at 2.63 and 2.82 Å"}, "shortest_distances_of_other_pairs_Å": {"Pt–Pt": 3.01, "Sr–Pt": 3.5}, "lowest_mixture_of_other_formulas": [{"formula": "Sr2Pt3O9", "space_group": "I23", "share_of_atoms": 0.518, "formation_energy_eV_per_atom": -1.404, "structure_is_by_analogy": true}, {"formula": "PtO2", "space_group": "Pnnm", "share_of_atoms": 0.444, "formation_energy_eV_per_atom": -0.625, "structure_is_from": "the Materials Project"}, {"formula": "O2", "space_group": "C2/m", "share_of_atoms": 0.037, "formation_energy_eV_per_atom": -0.028, "structure_is_from": "the Materials Project"}], "energy_above_that_mixture_meV_per_atom": -10}, "structure": {"cell": {"a": 6.687, "b": 7.058, "c": 7.437, "alpha": 92.02, "beta": 96.83, "gamma": 114.25}, "sites": [["Sr", "2i", 0.3195, 0.6908, 0.1138], ["Pt", "1a", 0, 0, 0], ["Pt", "2i", 0.1764, 0.3808, 0.7002], ["Pt", "2i", 0.1939, 0.8755, 0.683], ["Pt", "2i", 0.3987, 0.2857, 0.3855], ["O", "2i", 0.0771, 0.2828, 0.9318], ["O", "2i", 0.0892, 0.6008, 0.7824], ["O", "2i", 0.0916, 0.104, 0.2645], ["O", "2i", 0.1215, 0.7765, 0.426], ["O", "2i", 0.2831, 1.0013, 0.9386], ["O", "2i", 0.3057, 0.1782, 0.6253], ["O", "2i", 0.3065, 0.5109, 0.4765], ["O", "2i", 0.4829, 0.5599, 0.8236], ["O", "2i", 0.496, 0.0716, 0.3201]], "relaxed_in": "r²SCAN", "before_relaxation": {"source": "a guess, made by putting other elements into another crystal's structure, and relaxing or resizing it with learned potentials", "space_group": "P-1", "cell": {"a": 6.68, "b": 7.02, "c": 7.428, "alpha": 92.04, "beta": 96.98, "gamma": 113.82}, "sites": [["Sr", "2i", 0.3173, 0.6913, 0.1178], ["Pt", "1a", 0, 0, 0], ["Pt", "2i", 0.1768, 0.3851, 0.6994], ["Pt", "2i", 0.1934, 0.8797, 0.6821], ["Pt", "2i", 0.3991, 0.2849, 0.3857], ["O", "2i", 0.073, 0.2883, 0.9308], ["O", "2i", 0.0861, 0.6033, 0.7742], ["O", "2i", 0.0936, 0.1041, 0.2638], ["O", "2i", 0.119, 0.7834, 0.423], ["O", "2i", 0.2835, 0.9995, 0.9402], ["O", "2i", 0.3044, 0.1802, 0.6262], ["O", "2i", 0.3083, 0.5142, 0.4728], ["O", "2i", 0.483, 0.5639, 0.824], ["O", "2i", 0.4982, 0.0681, 0.3256]]}}, "notes_on_the_results": {"notes": ["The states at the Fermi level are averaged over about 0.1 eV. Its bands overlap so little that this average may be what gives it most of them, so they and the Sommerfeld coefficient are only rough.", "Through its 12 O, Sr shares faces with 1 Sr and 3 Pt, edges with 2 Sr and 5 Pt, and corners with 7 Pt. Through its 6 O, each Pt shares faces with 0 to 2 Sr, edges with 1 to 2 Sr and 1 to 3 Pt, and corners with 1 to 4 Sr and 4 to 6 Pt (Pt–O–Pt 122 to 126°).", "The relaxed crystal is itself among the listed phases, one built by analogy with a form of Ba₂Ru₇O₁₈.", "The magnetic order is undecided, since the lowest states are too close to rank with confidence.", "Any gap is under 0.05 eV, as the valence and conduction bands touch or nearly do.", "With spin–orbit coupling it has no gap, as the valence and conduction bands, of both spins together, touch. Without it there is none, as they touch."]}, "run_times": {"relaxation_and_ground_state": ["The learned potential PET-MAD, first guess at the structure, which DFT may not use (27 atoms): 11 s on 4 vCPUs (Intel Xeon).", "Our DFT code, r²SCAN single point, 19 runs: from 11 s (27 atoms, 64 k-points, light settings) to 5.7 min (54 atoms, 168 k-points, spin-polarised) on 16 vCPUs, summing to 18 min.", "Our DFT code, r²SCAN relaxation, 2 runs (27 atoms, spin-polarised): 62 s (64 k-points, 5 steps) and 99 s (140 k-points, 7 steps) on 16 vCPUs (AMD EPYC).", "Our DFT code, r²SCAN single point with band energies, 3 runs (27 atoms, 336 k-points, spin-polarised): from 90 s (bands at 44 k-points) to 2.3 min (bands at 411 k-points) on 16 vCPUs (AMD EPYC), summing to 5.6 min.", "Our DFT code, r²SCAN single point with density of states (27 atoms, 64 k-points, 512-point k-mesh for the density of states, spin-polarised): 46 s on 16 vCPUs (AMD EPYC).", "Our DFT code, r²SCAN+SOC single point with density of states (27 atoms, 64 k-points, 512-point k-mesh for the density of states): 16 min on 16 vCPUs (AMD EPYC).", "Our DFT code, r²SCAN+SOC single point with band energies (27 atoms, 64 k-points, bands at 18 k-points): 6.1 min on 16 vCPUs (AMD EPYC).", "Together these used 13 vCPU-hours."]}}